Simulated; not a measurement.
{"title": "Hf dissolved in Ta₂N", "series": ["Guests in Ta₂N, on the Ta site", "Hf in conducting nitrides, on a metal's site"], "method": "Plane-wave PAW DFT in our DFT code, in a neutral periodic cell of the ideal crystal, of fixed size, at 0 K, with no zero-point energy or spin–orbit coupling. The learned potential PET-OMat-S 1.0 proposed starting structures, and gives none of the values. r²SCAN relaxed them with quicker settings: a 2×2×2 k-mesh, a smearing of 0.2 eV, coarser grids, larger cores for a host's late metals, and plane waves that fade out around 390 eV. r²SCAN's energies are single points at those structures, on a 6×6×6 mesh (interpolated from a coarser one) with that cutoff at 510 eV and a search for lower electronic and magnetic states, and are extrapolated from a smearing of 0.1 eV to none. PBEsol, RPBE and optB86b-vdW gave single points on the coarse mesh, with spin only where r²SCAN has moments and with those structures stretched to each one's own lattice, and take r²SCAN's correction for the mesh. Tantalum has 13 valence electrons.", "definitions": "A solution energy is that of putting one guest atom in the crystal, and is positive where that costs energy. The guest comes from hexagonal close-packed Hf. A removed host atom goes to a reservoir at either of two limits. Each is where the host meets that pure element (body-centred cubic Ta; N₂ gas) or, if that comes first, where the other element's vacancies cost nothing. Each method has its own limits, which are named as in r²SCAN. These are outer bounds, which ignore antisites, the host's other compounds and any that the guest would form. A relaxation volume is by how much the defect would swell the crystal at a fixed shape (which the bulk modulus also assumes), from the cell's pressure. The strain energy is roughly what that swelling would take off the solution energy, and hasn't been taken off. A route's highest saddle includes the making of any vacancy, and so is its activation energy in equilibrium, along its easiest direction. Routes and sites that aren't listed aren't compared, and may be lower.", "known_errors": "These solution energies haven't been checked against measurements. In compounds, activation energies were on average 51% off the measured ones, and 9 of 10 were too high. That misses our mark for the values. In tests, a final mesh 1.6 times as dense moved 9 solution energies by 0.03 eV on average (0.9% of their size, and 0.06 eV at most). Cells of twice the size moved 15 solution energies by 0.05 eV on average (1.4% of their size, and 0.19 eV at most). VASP in our DFT code's place moved 9 solution energies by 0.01 eV on average (0.3% of their size, and 0.03 eV at most).", "host": {"name": "Ta₂N", "structure": "ε-Fe₂N type, a hexagonal metal with half its octahedral holes filled", "space_group": "P-31m (162)", "r²SCAN lattice constants, Å": [5.29, 5.29, 4.931], "r²SCAN bulk modulus, GPa": 298, "supercell": "108 sites, at least 11.67 Å from their images", "formation energy, eV per atom": {"r²SCAN": -1.03, "PBEsol": -1.06, "RPBE": -0.78, "optB86b-vdW": -1.03}, "r²SCAN mean Bader charges, e": {"Ta": 0.93, "N": -1.86}, "r²SCAN chemical potentials, in eV from the pure elements'": {"Ta-rich": {"Ta": 0.0, "N": -3.09}, "N-rich": {"Ta": -1.54, "N": 0.0}}}, "sites": {"on the Ta site": {"solution energy, eV": {"against pure Ta": {"r²SCAN": -0.69, "PBEsol": -0.63, "RPBE": -0.59, "optB86b-vdW": -0.65}, "Ta-rich": {"r²SCAN": -0.69, "PBEsol": -0.63, "RPBE": -0.59, "optB86b-vdW": -0.65}, "N-rich": {"r²SCAN": -2.23, "PBEsol": -2.21, "RPBE": -1.77, "optB86b-vdW": -2.2}}, "agreement": "r²SCAN, PBEsol, RPBE and optB86b-vdW put its value against pure Ta from -0.69 to -0.59 eV, a spread of 14% of r²SCAN's value.", "in r²SCAN": {"guest's nearest atoms' distances, Å": {"N": [2.19, 2.19, 2.19]}, "guest's Bader charge, e": 1.44, "guest's Bader volume, Å³": 13.1, "guest's moment, μB": 0.0, "relaxation volume, Å³": 2.3, "those distances in the perfect crystal, Å": {"N": [2.14, 2.16, 2.16]}, "guest's distance from the site, Å": 0.02, "largest move of a host atom, Å": 0.04, "strain energy of the fixed cell, eV": 0.0, "atoms around the guest (x y z from it, Å)": "N 1.81 0.00 1.23; N -0.88 1.55 -1.27; N -0.88 -1.55 -1.27; Ta 0.90 -1.53 2.44; Ta 0.90 1.53 2.44; Ta -1.77 0.00 2.44; Ta -1.76 0.00 -2.50; Ta -2.64 1.54 0.00; Ta -2.64 -1.54 0.00; Ta 0.01 3.08 -0.03; Ta 0.01 -3.08 -0.03; Ta 2.67 -1.54 0.01; Ta 2.67 1.54 0.01; Ta 0.89 1.54 -2.52; Ta 0.89 -1.54 -2.52"}}}, "compared": {"Ta-rich": {"each route's highest saddle over the guest on its lowest site, eV": {"by Ta vacancies": {"r²SCAN": 6.24, "PBEsol": 6.44, "RPBE": 5.7, "optB86b-vdW": 6.22}}}, "N-rich": {"each route's highest saddle over the guest on its lowest site, eV": {"by Ta vacancies": {"r²SCAN": 4.69, "PBEsol": 4.85, "RPBE": 4.53, "optB86b-vdW": 4.67}}}}, "run_times": ["r²SCAN relaxation of the perfect supercell, in our DFT code (108 atoms): 62 s on 16 vCPUs (AMD EPYC).", "r²SCAN single points at the full cutoff, on the fine mesh with a search for lower electronic states, and on the coarse mesh, in our DFT code (108 atoms): 356 s on 32 vCPUs (AMD EPYC).", "single points in PBEsol, RPBE, optB86b-vdW, in our DFT code (108 atoms): 112 s on 8 vCPUs (AMD EPYC).", "relaxations of a reference crystal or molecule in each functional, in our DFT code, 8 runs (1 to 9 atoms): 5 to 60 s each on 8 vCPUs (AMD EPYC).", "a search for single sites' forms with the learned potential PET-OMat-S 1.0, which only proposes structures (108 atoms): 81 s on 4 vCPUs (AMD EPYC).", "r²SCAN relaxations of one site, in our DFT code (108 atoms): 99 s on 8 vCPUs (AMD EPYC).", "r²SCAN single points at the full cutoff, on the fine mesh with a search for lower electronic states, and on the coarse mesh, in our DFT code (108 atoms): 40 s on one H100.", "single points in PBEsol, RPBE, optB86b-vdW, in our DFT code (108 atoms): 13 s on one H100."]}